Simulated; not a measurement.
{"formula": "SnGeO3", "space_group": "R-3", "property": "orbital make-up of the electronic states", "method": {"name": "r²SCAN, with Löwdin's projections of the states", "program": "our DFT code", "known_error": "In our tests on 61 crystals, our DFT code and VASP agreed within 0.05 eV on a centre and 1 point on a share nine times in ten, but another choice of orbitals often changes a share by 10 to 60% of itself, and typically moves a centre by 0.1 eV, or by 0.3 for an early metal's d and 0.7 for a metal's p."}, "notes": ["Our DFT code projects the states on free atoms' orbitals, made orthogonal by Löwdin's method, and our own script averages over energy, so counts and shares are approximate.", "A shell's centre is the mean energy of the middle 80% of its filled states, over all its element's atoms, and its marks are the means around their 10% and 90% points. Its count includes its share of the bonds, so a formally empty shell has one too.", "What a shell has below the lowest energy that is counted, as in the 2s bands of N, O and F, is left out, so its count can be short.", "Energies are from the valence-band top, and states are counted down to −12 eV, or −17 for Sn 5s and Ge 4s. A shell may have gaps between its marks, so its centre is a mean and needn't be a level. Weight in a distant band can pull a mark far out, and the centre too.", "The shares of the highest filled and the lowest empty state are means over any states that are degenerate with them. Those within 0.3 eV can differ, since a flatter band nearby can outweigh that state.", "The rest of the states lies in shells that aren't named, such as most elements' outer s, or in no orbital, as between the atoms.", "These states are calculated without spin–orbit coupling, which would split Sn 5p.", "The remaining notes are on the crystal's structure and ground state.", "The gap in r²SCAN is typically 20 to 30% too narrow, by our tests."], "caution": "The crystal's structure or ground state is in some doubt; see the notes after the results.", "values": {"filled_shells": {"Sn 5s": {"electrons_per_atom": 1.6, "centre_eV": -4.27, "lower_mark_eV": -8.0, "upper_mark_eV": -0.6}, "Sn 5p": {"electrons_per_atom": 1.1, "centre_eV": -3.57, "lower_mark_eV": -6.4, "upper_mark_eV": -0.8}, "Ge 4s": {"electrons_per_atom": 0.5, "centre_eV": -9.07, "lower_mark_eV": -10.2, "upper_mark_eV": -5.9}, "Ge 4p": {"electrons_per_atom": 1.0, "centre_eV": -5.85, "lower_mark_eV": -8.0, "upper_mark_eV": -3.8}, "O 2p": {"electrons_per_atom": 5.0, "centre_eV": -4.27, "lower_mark_eV": -7.7, "upper_mark_eV": -2.3}}, "shares_within_0.3_eV_of_the_valence_band_top_percent": {"Sn 5s": 42, "O 2p": 37, "Sn 5p": 19, "Ge 4p": 1, "the rest": 2}, "shares_within_0.3_eV_of_the_conduction_band_bottom_percent": {"Sn 5p": 53, "Ge 4s": 14, "O 2p": 12, "Ge 4p": 3, "Sn 5s": 1, "the rest": 17}, "shares_of_the_highest_filled_state_percent": {"Sn 5s": 42, "O 2p": 37, "Sn 5p": 19, "the rest": 2}, "shares_of_the_lowest_empty_state_percent": {"Sn 5p": 56, "Ge 4s": 13, "O 2p": 11, "Ge 4p": 2, "the rest": 17}}, "structure": {"cell": {"a": 15.534, "c": 7.192}, "sites": [["Sn", "18f", 0.0308, 0.2475, 0.4791], ["Ge", "18f", 0.0372, 0.2202, 0.9798], ["O", "18f", 0.0056, 0.7443, 0.215], ["O", "18f", 0.0161, 0.4462, 0.8039], ["O", "18f", 0.0621, 0.8794, 0.9003]], "relaxed_in": "r²SCAN", "starting_structure": "a calculated one from the Alexandria database"}, "ground_state": {"method": "r²SCAN", "program": "our DFT code", "energy_above_hull_meV_per_atom": 62, "magnetic_order": "none"}, "notes_on_the_results": {"notes": ["The remaining notes are on the crystal's structure and ground state.", "Another structure of this formula, one from OQMD in space group R-3 too but with its atoms arranged differently, lies 61 meV per atom below the crystal."]}, "run_times": {"this_property": ["Our DFT code, r²SCAN single point with density of states (30 atoms, 4×4×4 k-mesh, 9×9×9 k-mesh for the density of states): 83 s on 16 vCPUs (AMD EPYC)."]}}